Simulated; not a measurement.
{"film": "hydrogenated amorphous silicon carbonitride (SiCN:H) with 39% H", "guest": "W", "method": "Plane-wave PAW DFT in our DFT code, at Γ, in fixed periodic cells with one added atom of the guest. Many starts were proposed by a learned potential, and r²SCAN found every structure here, with a cutoff of 330 eV, coarse grids and a held total spin. Energies are single points at those structures, with a free spin and the program's search for lower electronic states, in r²SCAN, r²SCAN+rVV10 and PBEsol at 570 eV, and in HSE06 and DD-PBE0 at 510 eV. (The cutoffs are smooth, and the program's warnings quote their upper ends, 10% higher.) Another method may prefer another site, spin or path than r²SCAN's. DD-PBE0 is PBE0 with 1/ε∞ of exact exchange, here 0.3. A full shell with a wide gap was tested for a magnetic state only in r²SCAN. There is no spin–orbit coupling, and no thermal or zero-point term. A cell's highest filled and lowest empty Kohn–Sham levels are given where they lie at the guest, shifted for its images, which can put them outside the gap.", "cells": "The film is modelled by 5 periodic cells, with no surface, which were chosen from 12 for a low energy and a wide gap. Each was built from chosen groups, with no dangling bond, by Wooten, Winer and Weaire's bond switching on our own rough springs, at a chosen 1.9 g/cm³, so its chemistry is assumed, and a deposited film has more defects. The learned potential PET-MAD-S 1.6 then relaxed each, with or without a brief anneal, and kept whichever of 50 or more local disturbances lowered it, and r²SCAN+rVV10 relaxed it to zero stress. This record uses 4 of them.", "check_against_measurements": "We found no measured energy of solution or charge level to check these against. Ten ions' bonds in silica, two silicate glasses and As₂Se₃ were a mean of 3.7% from those in X-ray absorption, and mostly too long, which missed our mark of 3%. The measured ions have compensating charges nearby, which these lack, and six are in a glass of another composition.", "known_errors": "Cells scatter by a median 0.14 eV, and in 10 trials another seed's first search moved the stablest energy by a mean of 0.15 eV (each about 6% of a typical one), and at worst by 0.65 eV. In cells four times as large, 9 energies at charge +1 moved by a mean of 0.02 eV (about 1%), 16 at +2 by 0.10 eV (2%), and 10 at higher charges by 0.25 eV (5%), and at worst by 0.53 eV. About a tenth of charged sites have a potential that is centred away from the guest, and can be further off. VASP's r²SCAN, at the same structures, differed from 21 energies of solution by a mean of 0.04 eV (1.5%). A search twice as hard found a site over 0.1 eV lower for 16 of 81 charges, and ended that much higher for 3. Real films have rarer and deeper sites, and other defects, than a few small cells do, and their density may differ.", "film_alone": {"atoms_in_a_cell": {"Si": 36, "N": 22, "C": 28, "H": 54}, "density_g_per_cm3": 1.89, "r²SCAN_permittivity_at_Γ_as_a_median_of_three_cells": {"static": 4.92, "optical": 3.31}, "gap_at_Γ_eV": {"r²SCAN": 4.04, "r²SCAN+rVV10": 3.95, "PBEsol": 3.52, "HSE06": 4.76, "DD-PBE0": 5.89}}, "definitions": "An energy of solution is that of moving one atom from its own crystal (bcc W, relaxed in each semilocal method on a dense mesh), or from the vacuum, to the lowest site found in a cell. Any electrons go to or from the middle of that method's gap. A real contact sets another Fermi level, and each eV higher adds the charge × 1 eV, so a negative energy needn't mean that the metal dissolves. A charge is the whole cell's, and needn't be the guest's oxidation state. Its images are corrected by Kumagai and Oba's scheme. Charges from 0 to +3 were tried. A learned potential relaxed over 100 starts in a cell, in its voids and its bonds, and at each charge r²SCAN relaxed the lowest few and some others. The guest replaces no atom, so a slow reaction with the film could end lower. A charge has values only if r²SCAN leaves no loose electron, hole or spin in the film in at least half of the cells, though the film's own bonds may take up or give a pair of electrons. A level under 0 or over the gap lies in a band. Two of the film's atoms count as bonded up to 0.33 Å over their covalent radii's sum, unless both are Si, Ge, B or P and they share two or more N, O or C neighbours. A bond is listed as broken or made only if their distance also changes by over 0.5 Å, and a metal's contacts with metals, Si or Ge aren't listed.", "stablest_charge_at_mid-gap": {"r²SCAN": "0", "r²SCAN+rVV10": "0", "PBEsol": "0", "HSE06": "0", "DD-PBE0": "0"}, "its_mean_energy_of_solution_eV": {"from_its_crystal": {"r²SCAN": 3.46, "r²SCAN+rVV10": 3.43, "PBEsol": 3.18}, "from_the_free_atom": {"r²SCAN": -4.47, "r²SCAN+rVV10": -4.93, "PBEsol": -5.96, "HSE06": -4.03, "DD-PBE0": -3.88}}, "references'_moments_μB": {"the_free_atom": 6.0}, "mean_charge_levels_over_the_valence_edge_eV": {"r²SCAN": {"+3/+2": -0.62, "+2/+1": 0.54, "+1/0": 0.93}, "r²SCAN+rVV10": {"+3/+2": -0.62, "+2/+1": 0.55, "+1/0": 0.92}, "PBEsol": {"+3/+2": -0.86, "+2/+1": 0.52, "+1/0": 0.61}, "HSE06": {"+3/+2": -0.09, "+2/+1": 1.09, "+1/0": 1.54}, "DD-PBE0": {"+3/+2": 0.52, "+2/+1": 1.69, "+1/0": 2.18}}, "methods_agree_on": {"the_stablest_charge": true, "the_sign_from_its_crystal": true, "the_sign_from_the_free_atom": true}, "by_charge": {"0": {"mean_from_its_crystal_eV": {"r²SCAN": 3.46, "r²SCAN+rVV10": 3.43, "PBEsol": 3.18}, "mean_from_the_free_atom_eV": {"r²SCAN": -4.47, "r²SCAN+rVV10": -4.93, "PBEsol": -5.96, "HSE06": -4.03, "DD-PBE0": -3.88}, "r²SCAN_lowest_sites": {"cell 1": {"from_its_crystal_eV": 3.1, "film's_bonds_changed": {"broken": {"Si–H": 1, "Si–N": 1, "N–H": 1, "C–H": 1}, "made": {"Si–H": 1}}, "neighbours_Å": "H 1.70, H 1.72, N 1.75, C 2.18, N 2.31, Si 2.47, C 2.84", "guest's_Bader_charge_e": 1.75, "cell's_moment_μB": 0, "highest_filled_level": {"over_the_film's_valence_edge_eV": 0.14, "share_on_the_guest": 0.28}, "lowest_empty_level": {"over_the_film's_valence_edge_eV": 3.03, "share_on_the_guest": 0.37}, "atoms_within_3.6_Å_of_the_guest_xyz": "H 0.15 0.89 1.44; H -0.42 0.79 -1.46; N 1.67 -0.49 -0.23; C -1.01 -1.19 1.52; N -1.52 -1.35 -1.11; Si -1.17 2.17 0.18; Si -2.43 -1.06 0.35; H -0.57 -2.19 1.56; H -1.12 -2.29 -1.13; C -2.70 0.86 0.25; H 0.92 -1.57 -2.19; Si -1.38 -0.62 -2.75; Si 3.33 -0.26 0.09; C 0.31 -1.40 -3.08; Si -1.42 -0.43 3.19; H -1.20 3.03 1.37"}, "cell 2": {"from_its_crystal_eV": 3.58, "film's_bonds_changed": {"broken": {"Si–N": 1, "N–H": 1}}, "neighbours_Å": "N 1.74, H 1.75, H 1.77, Si 2.38, N 2.40, N 2.59", "guest's_Bader_charge_e": 1.2, "cell's_moment_μB": 0, "highest_filled_level": {"over_the_film's_valence_edge_eV": 0.51, "share_on_the_guest": 0.29}, "lowest_empty_level": {"over_the_film's_valence_edge_eV": 3.59, "share_on_the_guest": 0.27}, "atoms_within_3.6_Å_of_the_guest_xyz": "N 1.73 0.06 0.07; H -0.39 -1.29 -1.11; H -0.55 1.33 1.03; Si -0.26 0.25 -2.35; N -1.71 0.91 -1.42; Si -0.73 -2.25 0.50; N -2.20 -1.21 0.65; H 1.00 -0.57 2.38; Si -2.87 -0.09 -0.52; Si 2.97 0.65 -0.94; H -1.52 0.87 2.71; H -0.40 3.28 -0.20; H 2.52 -2.05 1.24; H 0.50 1.69 3.03"}, "cell 3": {"from_its_crystal_eV": 3.33, "film's_bonds_changed": {"broken": {"N–H": 1, "C–H": 2}}, "neighbours_Å": "H 1.67, H 1.67, H 1.68, N 2.00, C 2.12, C 2.21, N 2.62, N 2.66", "guest's_Bader_charge_e": 1.93, "cell's_moment_μB": 0, "lowest_empty_level": {"over_the_film's_valence_edge_eV": 2.81, "share_on_the_guest": 0.44}, "atoms_within_3.6_Å_of_the_guest_xyz": "H 1.54 0.52 -0.40; H 1.27 -0.38 1.02; H 0.63 1.35 0.78; N 0.69 -1.50 -1.13; C -0.33 1.45 -1.52; C -1.13 0.02 1.90; N -1.42 -2.19 0.27; N -2.60 0.24 -0.50; H -0.72 -0.87 -2.66; Si -2.47 1.01 1.15; Si 0.05 -2.90 -0.41; Si -1.31 -1.76 1.99; Si -2.18 1.22 -1.90; H 1.27 0.94 2.82; Si 1.07 1.37 -2.77; Si -1.07 3.03 -0.75; Si -2.91 -1.48 -0.56; Si 2.20 -1.64 -1.94; C -1.79 2.73 0.93; H -1.08 2.86 1.75; H 1.85 2.91 0.74"}, "cell 4": {"from_its_crystal_eV": 3.83, "film's_bonds_changed": {"broken": {"Si–H": 2, "C–H": 1}}, "neighbours_Å": "H 1.68, H 1.70, H 1.73, C 2.28, Si 2.42, N 2.44, N 2.52, N 2.64", "guest's_Bader_charge_e": 1.06, "cell's_moment_μB": 0, "highest_filled_level": {"over_the_film's_valence_edge_eV": 1.01, "share_on_the_guest": 0.37}, "lowest_empty_level": {"over_the_film's_valence_edge_eV": 3.81, "share_on_the_guest": 0.25}, "atoms_within_3.6_Å_of_the_guest_xyz": "H -0.53 1.32 0.90; H -0.62 1.28 -0.93; H 1.21 1.22 0.24; C 1.34 0.15 -1.84; Si -2.42 0.05 0.07; Si 1.14 0.71 2.03; N -1.73 -1.55 -0.75; N -0.67 -1.71 1.72; N 1.53 -2.14 -0.24; H 2.18 0.82 -1.64; H 0.90 0.46 -2.79; H 2.36 -1.89 0.27; Si 1.77 -1.61 -1.90; H 2.81 -0.72 1.13; Si -1.54 -2.75 0.53; C 2.30 -0.78 2.09; Si 1.01 -2.16 2.35; Si -1.52 -0.59 2.95; Si -1.33 -1.93 -2.45; C -0.02 0.44 3.48; H 1.22 2.90 -1.55; C -2.94 0.31 1.99"}}}, "+1": {"mean_from_its_crystal_eV": {"r²SCAN": 4.54, "r²SCAN+rVV10": 4.49, "PBEsol": 4.33}, "mean_from_the_free_atom_eV": {"r²SCAN": -3.38, "r²SCAN+rVV10": -3.87, "PBEsol": -4.82, "HSE06": -3.2, "DD-PBE0": -3.11}, "r²SCAN_lowest_sites": {"cell 1": {"from_its_crystal_eV": 4.48, "charge_correction_in_that_eV": 0.29, "film's_bonds_changed": {"broken": {"Si–H": 1, "Si–N": 1, "N–H": 1, "C–H": 1}, "made": {"Si–H": 2}}, "neighbours_Å": "H 1.74, N 1.74, H 1.82, C 2.11, N 2.18", "guest's_Bader_charge_e": 1.98, "cell's_moment_μB": 1.0, "guest's_Hirshfeld_moment_μB": 0.82, "highest_filled_level": {"over_the_film's_valence_edge_eV": -0.54, "share_on_the_guest": 0.47}, "lowest_empty_level": {"over_the_film's_valence_edge_eV": 1.23, "share_on_the_guest": 0.53}, "atoms_within_3.6_Å_of_the_guest_xyz": "H -0.44 1.25 -1.12; N 1.59 -0.71 -0.13; H -0.15 1.53 0.98; C -1.04 -0.85 1.63; N -1.59 -1.10 -1.01; H -0.65 -1.87 1.73; H -1.29 -2.08 -1.05; H 0.81 -1.41 -2.13; Si -2.52 -0.80 0.48; Si -1.50 2.35 0.36; C -2.88 1.08 0.35; Si -1.52 -0.43 -2.69; Si 3.21 -0.23 0.19; C 0.18 -1.20 -2.99"}, "cell 2": {"from_its_crystal_eV": 4.76, "charge_correction_in_that_eV": 0.27, "film's_bonds_changed": {"broken": {"Si–C": 1, "C–H": 1}, "made": {"Si–N": 1}}, "neighbours_Å": "H 1.71, H 1.83, C 2.18, C 2.19, N 2.35", "guest's_Bader_charge_e": 1.35, "cell's_moment_μB": 1.0, "guest's_Hirshfeld_moment_μB": 0.76, "highest_filled_level": {"over_the_film's_valence_edge_eV": 1.12, "share_on_the_guest": 0.52}, "lowest_empty_level": {"over_the_film's_valence_edge_eV": 2.33, "share_on_the_guest": 0.44}, "atoms_within_3.6_Å_of_the_guest_xyz": "H 0.92 -1.18 0.83; H 0.72 1.28 1.10; C -1.81 0.84 0.87; C 0.91 0.95 -1.75; N -0.22 -1.50 -1.80; Si -0.63 1.76 1.84; Si -0.51 0.16 -2.65; H 0.91 2.04 -1.69; H -0.39 -2.03 2.04; H 1.62 -0.81 2.38; H 2.11 -2.17 -0.37; Si -2.65 1.38 -0.71; N -2.05 0.78 -2.24; N -2.55 -1.86 -0.02; Si -1.36 -2.67 -1.02; N 2.49 -2.25 -1.30"}, "cell 3": {"from_its_crystal_eV": 4.46, "charge_correction_in_that_eV": 0.27, "film's_bonds_changed": {"broken": {"Si–H": 3}, "made": {"Si–N": 1}}, "neighbours_Å": "H 1.67, H 1.67, H 1.72, H 1.95, N 2.54", "guest's_Bader_charge_e": 1.05, "cell's_moment_μB": 1.0, "guest's_Hirshfeld_moment_μB": 0.8, "highest_filled_level": {"over_the_film's_valence_edge_eV": -0.08, "share_on_the_guest": 0.44}, "lowest_empty_level": {"over_the_film's_valence_edge_eV": 1.67, "share_on_the_guest": 0.45}, "atoms_within_3.6_Å_of_the_guest_xyz": "H 0.23 1.55 -0.57; H 0.30 -0.25 1.62; H 1.49 -0.76 0.39; H -1.80 0.64 -0.39; C -1.81 0.66 -1.52; N 0.58 -0.82 -2.33; Si -1.77 0.42 1.79; Si 0.52 1.98 1.55; H -0.34 -2.56 0.40; H -1.86 -1.97 -0.35; C -1.00 -2.63 -0.48; H 1.89 2.01 -0.79; Si -0.50 0.52 -2.88; H -2.60 -0.05 -1.77; H -2.16 1.68 -1.66; Si -0.26 -2.34 -2.18; C -1.14 2.08 2.52; H 2.19 0.52 2.66; H 1.74 -2.00 2.34"}, "cell 4": {"from_its_crystal_eV": 4.47, "charge_correction_in_that_eV": 0.28, "film's_bonds_changed": {"broken": {"Si–C": 2, "Si–H": 1}, "made": {"Si–N": 1}}, "neighbours_Å": "H 1.69, C 2.11, C 2.15, C 2.21, Si 2.41, N 2.52, Si 2.63", "guest's_Bader_charge_e": 1.35, "cell's_moment_μB": 1.0, "guest's_Hirshfeld_moment_μB": 0.68, "highest_filled_level": {"over_the_film's_valence_edge_eV": 0.17, "share_on_the_guest": 0.43}, "lowest_empty_level": {"over_the_film's_valence_edge_eV": 1.42, "share_on_the_guest": 0.42}, "atoms_within_3.6_Å_of_the_guest_xyz": "H 0.18 -1.31 1.06; C 0.68 1.96 0.36; C -2.10 -0.46 0.02; C 1.93 -0.62 -0.88; Si 0.65 0.86 2.16; H -2.13 -0.92 -1.00; N -0.64 1.42 -1.99; Si 2.15 1.28 -0.79; H -1.63 1.16 -2.11; Si -0.62 2.73 -0.80; Si -3.10 1.15 -0.34; H -0.21 -1.20 -3.15; H -1.96 2.61 1.20; H 2.01 1.91 -2.11; C -2.20 2.71 0.14; Si 3.14 -1.58 0.27"}}}, "+2": {"mean_from_its_crystal_eV": {"r²SCAN": 6.02, "r²SCAN+rVV10": 5.91, "PBEsol": 5.56}, "mean_from_the_free_atom_eV": {"r²SCAN": -1.9, "r²SCAN+rVV10": -2.44, "PBEsol": -3.58, "HSE06": -1.91, "DD-PBE0": -1.86}, "r²SCAN_lowest_sites": {"cell 1": {"from_its_crystal_eV": 6.28, "charge_correction_in_that_eV": 1.17, "film's_bonds_changed": {"broken": {"Si–C": 1, "C–H": 1}}, "neighbours_Å": "H 1.66, C 1.84, H 2.22, N 2.23, N 2.37, Si 2.45, N 2.48", "guest's_Bader_charge_e": 1.47, "cell's_moment_μB": 0, "highest_filled_level": {"over_the_film's_valence_edge_eV": -1.17, "share_on_the_guest": 0.43}, "lowest_empty_level": {"over_the_film's_valence_edge_eV": 0.89, "share_on_the_guest": 0.48}, "atoms_within_3.6_Å_of_the_guest_xyz": "H -0.16 1.49 -0.72; C 0.02 -1.00 -1.54; H -0.73 1.64 1.31; N -2.07 -0.75 0.36; N 2.08 1.04 0.45; Si -2.14 0.20 -1.18; N 1.18 -1.24 1.79; H 1.30 -1.97 1.08; H 1.73 1.84 1.00; H -2.14 -1.76 0.27; H -0.63 0.07 2.76; Si 0.76 0.33 -2.79; Si 2.60 -0.15 1.70; N 1.66 1.67 -2.29; Si -2.90 -0.27 1.87; C -1.55 -0.36 3.16; Si -1.12 -2.27 -2.52; H 1.88 -2.92 -0.84; Si 2.72 2.07 -1.02; H 1.03 2.45 -2.42"}, "cell 2": {"from_its_crystal_eV": 5.72, "charge_correction_in_that_eV": 1.15, "film's_bonds_changed": {"broken": {"Si–C": 1, "C–H": 1}, "made": {"Si–N": 1}}, "neighbours_Å": "H 1.69, H 1.86, C 2.14, N 2.22, C 2.23, N 2.68, N 2.88", "guest's_Bader_charge_e": 1.67, "cell's_moment_μB": 2.0, "guest's_Hirshfeld_moment_μB": 1.51, "highest_filled_level": {"over_the_film's_valence_edge_eV": -0.57, "share_on_the_guest": 0.49}, "lowest_empty_level": {"over_the_film's_valence_edge_eV": 0.93, "share_on_the_guest": 0.51}, "atoms_within_3.6_Å_of_the_guest_xyz": "H 1.12 -0.94 0.84; H 0.88 1.21 1.10; C -1.61 1.05 0.95; N 0.06 -1.42 -1.70; C 1.16 0.99 -1.62; Si -0.22 0.30 -2.64; N -2.13 -1.63 0.06; Si -0.41 1.90 1.94; H 1.10 2.08 -1.51; N -1.75 0.87 -2.11; H -0.09 -1.96 2.14; Si -2.43 1.57 -0.64; Si -1.09 -2.61 -0.96; H 2.43 -2.05 -0.29; H 2.08 -0.79 2.50; Si -2.42 -1.96 1.77; C -0.92 -1.95 2.86"}, "cell 3": {"from_its_crystal_eV": 6.33, "charge_correction_in_that_eV": 1.22, "film's_bonds_changed": {"broken": {"Si–C": 1, "Si–H": 1, "N–H": 1}, "made": {"Si–H": 1}}, "neighbours_Å": "H 1.68, H 1.90, N 1.91, C 2.22, H 2.25, N 2.33, Si 2.37, N 2.48", "guest's_Bader_charge_e": 1.48, "cell's_moment_μB": 0, "highest_filled_level": {"over_the_film's_valence_edge_eV": -1.07, "share_on_the_guest": 0.24}, "lowest_empty_level": {"over_the_film's_valence_edge_eV": 0.69, "share_on_the_guest": 0.4}, "atoms_within_3.6_Å_of_the_guest_xyz": "H 0.62 0.52 -1.47; H 1.56 0.61 0.90; N -0.57 -1.70 0.66; C -1.85 0.50 -1.12; H 1.92 -1.14 -0.26; N -1.44 0.36 1.79; Si -0.12 -1.32 -1.96; N 0.25 2.46 -0.10; C 1.66 -1.52 -1.27; Si -1.38 2.22 -0.74; H -2.08 1.11 1.52; Si -1.93 -1.28 1.66; H 2.32 -0.98 -1.94; Si 1.93 1.80 1.99; H 2.06 1.32 -2.35; Si -0.53 0.80 3.25; H 0.09 -0.78 -3.30; Si -0.76 -3.32 0.01; Si -3.38 -0.49 -0.73; Si -0.50 3.25 1.26; N -2.11 2.74 0.74; C 0.27 2.35 2.70"}, "cell 4": {"from_its_crystal_eV": 5.76, "charge_correction_in_that_eV": 1.2, "film's_bonds_changed": "none", "neighbours_Å": "H 1.75, H 1.77, H 2.02, N 2.28, N 2.29, N 2.29, C 2.61", "guest's_Bader_charge_e": 1.24, "cell's_moment_μB": 0, "highest_filled_level": {"over_the_film's_valence_edge_eV": -1.01, "share_on_the_guest": 0.49}, "lowest_empty_level": {"over_the_film's_valence_edge_eV": 1.2, "share_on_the_guest": 0.44}, "atoms_within_3.6_Å_of_the_guest_xyz": "H -0.96 1.19 -0.87; H 0.60 1.63 0.32; H 0.75 1.06 -1.55; N -1.76 -1.17 -0.85; N 1.31 -1.82 -0.43; N -0.87 -1.39 1.60; Si 0.87 1.20 2.01; Si -2.49 0.37 0.00; C 1.91 -0.35 1.74; C 1.64 0.51 -2.02; H 2.16 -1.65 0.10; H 2.56 -0.32 0.87; Si 0.78 -1.84 2.22; Si 1.69 -1.34 -2.07; Si -1.75 -2.46 0.39; H 2.54 0.98 -1.62; Si -1.73 -0.23 2.84; Si -1.45 -1.56 -2.61; C -0.25 0.82 3.38; H 1.50 0.84 -3.05"}}}, "+3": {"mean_from_its_crystal_eV": {"r²SCAN": 8.66, "r²SCAN+rVV10": 8.5, "PBEsol": 8.18}, "mean_from_the_free_atom_eV": {"r²SCAN": 0.73, "r²SCAN+rVV10": 0.15, "PBEsol": -0.96, "HSE06": 0.55, "DD-PBE0": 0.57}, "r²SCAN_lowest_sites": {"cell 1": {"from_its_crystal_eV": 9.01, "charge_correction_in_that_eV": 2.58, "film's_bonds_changed": {"broken": {"Si–C": 1, "C–H": 1}, "made": {"Si–H": 1}}, "neighbours_Å": "H 1.76, C 1.82, N 2.19, N 2.31, N 2.33, H 2.37", "guest's_Bader_charge_e": 1.83, "cell's_moment_μB": 1.0, "guest's_Hirshfeld_moment_μB": 0.88, "lowest_empty_level": {"over_the_film's_valence_edge_eV": -0.53, "share_on_the_guest": 0.59}, "atoms_within_3.6_Å_of_the_guest_xyz": "H -0.90 1.25 -0.85; C -0.04 -0.94 -1.56; N -2.11 -0.54 0.26; N 1.99 1.11 0.41; N 1.13 -1.17 1.67; H -0.82 1.86 1.22; H 1.34 -1.94 1.02; H 1.61 1.89 0.96; Si -2.31 0.34 -1.29; H -2.21 -1.54 0.12; H -0.69 0.27 2.69; Si 0.68 0.42 -2.86; Si 2.56 -0.07 1.66; N 1.44 1.76 -2.17; C -1.60 -0.19 3.06; Si -2.97 -0.11 1.80; H 1.82 -2.86 -0.89; Si 2.63 2.19 -1.04; Si -1.21 -2.18 -2.58"}, "cell 2": {"from_its_crystal_eV": 8.33, "charge_correction_in_that_eV": 2.64, "film's_bonds_changed": {"broken": {"Si–N": 1, "Si–C": 1, "C–H": 1}, "made": {"Si–N": 1}}, "neighbours_Å": "H 1.68, H 1.94, N 1.97, C 2.13, C 2.25, N 2.60, N 2.75", "guest's_Bader_charge_e": 1.94, "cell's_moment_μB": 1.0, "guest's_Hirshfeld_moment_μB": 0.78, "highest_filled_level": {"over_the_film's_valence_edge_eV": -1.7, "share_on_the_guest": 0.42}, "lowest_empty_level": {"over_the_film's_valence_edge_eV": -0.64, "share_on_the_guest": 0.45}, "atoms_within_3.6_Å_of_the_guest_xyz": "H 1.01 -0.77 1.10; H 0.94 1.24 1.17; N 0.25 -1.56 -1.18; C -1.47 1.04 1.14; C 1.27 1.15 -1.46; N -2.02 -1.60 0.34; N -1.65 1.06 -1.93; H 1.36 2.16 -1.07; Si -0.13 1.03 -2.64; Si -0.26 1.89 2.13; Si -2.37 1.65 -0.40; Si -1.00 -2.67 -0.61; H 0.01 -1.97 2.42; H 2.62 -2.14 -0.01; Si 1.74 -1.99 -2.20"}, "cell 3": {"from_its_crystal_eV": 8.98, "charge_correction_in_that_eV": 2.72, "film's_bonds_changed": "none", "neighbours_Å": "H 1.83, N 2.14, H 2.15, N 2.24, N 2.28, C 2.31, Si 2.59, Si 2.66", "guest's_Bader_charge_e": 1.6, "cell's_moment_μB": 3.0, "guest's_Hirshfeld_moment_μB": 2.12, "highest_filled_level": {"over_the_film's_valence_edge_eV": -1.88, "share_on_the_guest": 0.38}, "lowest_empty_level": {"over_the_film's_valence_edge_eV": -0.33, "share_on_the_guest": 0.44}, "atoms_within_3.6_Å_of_the_guest_xyz": "H 1.57 0.39 0.87; N -0.64 -1.94 0.61; H 1.75 -1.08 -0.63; N -1.57 0.18 1.59; N 0.20 2.24 -0.35; C -1.73 0.07 -1.52; H 0.09 -2.14 1.29; C 1.31 -1.52 -1.55; Si -1.38 1.92 -1.05; Si -0.55 -1.37 -2.21; H -2.21 0.92 1.30; Si -2.11 -1.46 1.48; Si 1.83 1.67 1.85; Si -0.69 0.66 3.07; H 1.90 -1.08 -2.35; H 1.79 1.11 -2.46; Si -0.65 3.05 0.97; C 0.12 2.20 2.45; N -2.22 2.45 0.37; H 2.72 -1.73 0.97; N 0.33 -0.73 3.37"}, "cell 4": {"from_its_crystal_eV": 8.32, "charge_correction_in_that_eV": 2.69, "film's_bonds_changed": "none", "neighbours_Å": "H 1.75, H 1.90, H 2.05, N 2.22, N 2.24, N 2.24, C 2.46", "guest's_Bader_charge_e": 1.52, "cell's_moment_μB": 1.0, "guest's_Hirshfeld_moment_μB": 0.75, "highest_filled_level": {"over_the_film's_valence_edge_eV": -1.9, "share_on_the_guest": 0.45}, "lowest_empty_level": {"over_the_film's_valence_edge_eV": -0.6, "share_on_the_guest": 0.52}, "atoms_within_3.6_Å_of_the_guest_xyz": "H 0.49 1.66 0.29; H -1.36 1.30 -0.25; H 0.58 1.16 -1.58; N 1.31 -1.72 -0.48; N -0.95 -1.29 1.56; N -1.82 -0.98 -0.85; C 1.78 -0.25 1.67; Si 0.80 1.30 2.00; C 1.46 0.64 -2.09; H 2.50 -0.25 0.86; H 2.18 -1.62 0.02; Si -2.75 0.45 -0.10; Si 0.70 -1.76 2.19; Si 1.62 -1.22 -2.14; Si -1.84 -2.35 0.36; H 2.34 1.18 -1.74; Si -1.82 -0.13 2.80; Si -1.53 -1.43 -2.67; C -0.36 0.94 3.32; H 1.26 0.93 -3.13; Si 0.89 -3.41 -0.02"}}}}, "doubts": ["Some of these results are doubtful; see the notes after them."], "notes_on_the_results": {"doubts": ["No lower charge than the stablest was tried.", "At charge 0 in cell 4, the film ends 0.07 eV lower in r²SCAN once the guest is taken out again, and that gain isn't counted.", "At charge +2 in cell 4, the film ends 0.07 eV lower in r²SCAN once the guest is taken out again, and that gain isn't counted.", "At charge +2, the cells' sites rank quite differently in PBEsol than in r²SCAN, so the mean there is probably too high, and its levels unsure.", "At charge +3 in cell 4, the film ends 0.07 eV lower in r²SCAN once the guest is taken out again, and that gain isn't counted.", "At charge +3, the cells' sites rank quite differently in DD-PBE0 than in r²SCAN, so the mean there is probably too high, and its levels unsure."]}, "run_times": ["the guest's starting places, by geometry alone, 4 runs: 15 to 52 s each on 4 vCPUs (Intel Xeon).", "relaxations with a learned potential, and not DFT, 32 runs (141 atoms): 6 to 39 s each on one shared H100.", "relaxations at each charge, in r²SCAN at the searches' cutoff, in our DFT code, 4 runs (141 atoms): 241 to 271 s each on one H100.", "single points in r²SCAN, then r²SCAN+rVV10, then PBEsol, with the search for lower states, in our DFT code, 20 runs (140 to 141 atoms): 51 to 263 s each on 8 vCPUs (AMD EPYC, AMD EPYC 9755).", "single points in HSE06, then DD-PBE0, with the search for lower states, in our DFT code, 4 runs (140 atoms): 12 to 20 s each on one H200.", "relaxations at each charge, in r²SCAN at the searches' cutoff, in our DFT code (141 atoms): 925 s on 4 vCPUs (AMD EPYC 9755).", "single points in HSE06, then DD-PBE0, with the search for lower states, in our DFT code, 16 runs (141 atoms): 22 to 40 s each on one H100.", "relaxations of the film with the guest taken out, in r²SCAN at the searches' cutoff, in our DFT code, 4 runs (140 atoms): 319 to 417 s each on 4 vCPUs (AMD EPYC 9755).", "single points in r²SCAN, with the search for lower states, in our DFT code, 4 runs (140 atoms): 108 to 175 s each on 8 vCPUs (AMD EPYC 9755).", "the free atom in r²SCAN, in our DFT code (1 atoms): 44 s on 8 vCPUs (AMD EPYC).", "the free atom in r²SCAN+rVV10, in our DFT code (1 atoms): 45 s on 8 vCPUs (AMD EPYC).", "the free atom in PBEsol, in our DFT code (1 atoms): 18 s on 8 vCPUs (AMD EPYC).", "the free atom in HSE06, in our DFT code (1 atoms): 46 s on 8 vCPUs (AMD EPYC).", "the free atom in DD-PBE0, in our DFT code (1 atoms): 104 s on 8 vCPUs (Intel Xeon).", "the guest's own crystal, relaxed in r²SCAN, in our DFT code (1 atoms): 10 s on 8 vCPUs (AMD EPYC).", "the guest's own crystal, relaxed in r²SCAN+rVV10, in our DFT code (1 atoms): 9 s on 8 vCPUs (AMD EPYC).", "the guest's own crystal, relaxed in PBEsol, in our DFT code (1 atoms): 8 s on 8 vCPUs (AMD EPYC)."]}